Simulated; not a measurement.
{"formula": "Hf4TiC5", "space_group": "I4/m", "property": "surface energy and work function", "of": {"face": "(1 0 0)", "terminations": ["TiC, with HfC at 0.72 Å beneath it as cut", "HfC, with HfC at 0.75 Å and HfC at 1.43 Å beneath it as cut"]}, "method": {"name": "r²SCAN on a slab", "program": "dft", "known_error": "In our r²SCAN tests, work functions were 0.2 eV too low on average and up to 0.7 (37 faces of 16 crystals), and five elements' mean surface energies within 21% of measurement; compounds' are untested."}, "notes": ["The surface stress is rough: in our test on one face of a metal, it went from 0.8 to 1.9 N/m with the mesh and the thickness.", "The cut breaks 18.0 Hf–C (2.28 to 2.33 Å) and 6.0 Ti–C (2.26 Å) bonds per nm², for the two new faces together.", "The slab's two sides differ, so its energy and stress are their means, and any pair of numbers is in the order of the terminations.", "The slab is bare and stoichiometric. A learned potential (PET-OMat) chose its cut and starting positions, from which r²SCAN relaxed it, with its middle held. A reconstruction may have been missed, and no other thickness was tried.", "The values leave out spin–orbit coupling."], "structure": {"cell": {"a": 7.248, "c": 4.592}, "sites": [["Hf", "8h", 0.2013, 0.3999, 0], ["Ti", "2a", 0, 0, 0], ["C", "2b", 0, 0, 0.5], ["C", "8h", 0.0987, 0.7049, 0]], "relaxed_in": "r²SCAN", "starting_structure": "a calculated one from the Alexandria database", "slab": {"atoms": 30, "thickness_A": 10.9, "surface_cell": {"a": 4.59, "b": 7.25, "gamma": 90.0}}}, "values": {"mean_surface_energy_J_per_m2": 2.57, "work_function_eV": [4.17, 3.76], "mean_tensile_surface_stress_averaged_over_directions_N_per_m": 1.2, "outer_atoms_move_out_from_slab_middle_A": [{"Ti": -0.18, "C": -0.04}, {"Hf": -0.07, "C": -0.03}]}, "ground_state": {"method": "r²SCAN", "program": "dft", "energy_above_hull_meV_per_atom": 34, "magnetic_order": "none"}, "notes_on_the_results": {"notes": ["Another cut of this face gives 2.53 J/m²."]}, "run_times": {"this_property": ["The learned potential PET-OMat, first guess at the structure, which DFT may not use (10 atoms): 7 s on 4 vCPUs (Intel Xeon).", "The learned potential PET-OMat, screening and relaxations of candidate slabs, 3 runs (at most 112 atoms): from 47 s (1 face) to 2.1 min (14 faces) on 16 vCPUs (AMD EPYC), summing to 3.7 min.", "r²SCAN relaxation in a fixed cell (50 atoms, 25 k-points, cell with vacuum, 4 steps): 1.7 min on 4 vCPUs (Intel Xeon 6975P-C).", "r²SCAN single point (50 atoms, 64 k-points, cell with vacuum): 46 s on 16 vCPUs (AMD EPYC).", "r²SCAN single point (10 atoms, 1,856 k-points): 5 s on one H100 GPU.", "r²SCAN relaxation in a fixed cell, 3 runs (cell with vacuum): from 79 s (30 atoms, 40 k-points, 6 steps) to 1.8 min (60 atoms, 24 k-points, 5 steps) on 16 vCPUs (Intel Xeon), summing to 4.5 min.", "r²SCAN single point, 6 runs: from 47 s (30 atoms, 144 k-points, cell with vacuum) to 2.8 min (60 atoms, 48 k-points, cell with vacuum) on 16 vCPUs, summing to 8.3 min.", "Together these used 4.7 vCPU-hours and 5 s of an H100.", "These runs were for 4 cuts of its faces together."]}}